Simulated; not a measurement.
{"formula": "Ru2ZrSi", "space_group": "Fm-3m", "property": "orbital make-up of the electronic states", "method": {"name": "r²SCAN, with Löwdin's projections of the states", "program": "our DFT code", "known_error": "In our tests on 61 crystals, our DFT code and VASP agreed within 0.05 eV on a centre and 1 point on a share nine times in ten, but another choice of orbitals often changes a share by 10 to 60% of itself, and typically moves a centre by 0.1 eV, or by 0.3 for an early metal's d and 0.7 for a metal's p."}, "notes": ["Our DFT code projects the states on free atoms' orbitals, made orthogonal by Löwdin's method, and our own script averages over energy, so counts and shares are approximate.", "A shell's centre is the mean energy of the middle 80% of its filled states, over all its element's atoms, and its marks are the means around their 10% and 90% points. Its count includes its share of the bonds, so a formally empty shell has one too.", "Energies are from the valence-band top, and states are counted down to −12 eV, or −17 for Zr 4d and Si 3p. A shell may have gaps between its marks, so its centre is a mean and needn't be a level. Weight in a distant band can pull a mark far out, and the centre too.", "The shares of the highest filled and the lowest empty state are means over any states that are degenerate with them. Those within 0.3 eV can differ, since a flatter band nearby can outweigh that state.", "The rest of the states lies in shells that aren't named, such as most elements' outer s, or in no orbital, as between the atoms. Most metals' empty p shells aren't projected on, so their neighbours' counts and shares take in part of that weight.", "The remaining notes are on the crystal's structure and ground state.", "In an intermetallic compound, boride, carbide or silicide of a transition metal, the gap in r²SCAN can be too wide as well as too narrow."], "values": {"filled_shells": {"Ru 4d": {"electrons_per_atom": 7.5, "centre_eV": -3.0, "lower_mark_eV": -5.3, "upper_mark_eV": -1.4}, "Zr 4d": {"electrons_per_atom": 3.0, "centre_eV": -3.57, "lower_mark_eV": -6.6, "upper_mark_eV": -1.6}, "Si 3p": {"electrons_per_atom": 2.7, "centre_eV": -4.65, "lower_mark_eV": -6.1, "upper_mark_eV": -1.9}}, "shares_within_0.3_eV_of_the_valence_band_top_percent": {"Ru 4d": 50, "Zr 4d": 37, "Si 3p": 2, "the rest": 11}, "shares_within_0.3_eV_of_the_conduction_band_bottom_percent": {"Ru 4d": 87, "Zr 4d": 6, "Si 3p": 6, "the rest": 1}, "shares_of_the_highest_filled_state_percent": {"Zr 4d": 46, "Ru 4d": 41, "the rest": 13}, "shares_of_the_lowest_empty_state_percent": {"Ru 4d": 100}}, "structure": {"cell": {"a": 6.176}, "sites": [["Ru", "8c", 0.25, 0.25, 0.25], ["Zr", "4a", 0, 0, 0], ["Si", "4b", 0.5, 0.5, 0.5]], "relaxed_in": "r²SCAN", "starting_structure": "a calculated one from the Materials Project"}, "ground_state": {"method": "r²SCAN", "program": "our DFT code", "energy_above_hull_meV_per_atom": 0, "magnetic_order": "none"}, "run_times": {"this_property": ["Our DFT code, r²SCAN single point with density of states (4 atoms, 8×8×8 k-mesh, 16×16×16 k-mesh for the density of states): 9 s on 4 vCPUs (AMD EPYC)."]}}